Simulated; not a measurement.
{"formula": "Sr3Zn4Ge2", "space_group": "C2/m", "property": "optical response and colour of a metal", "method": {"name": "r²SCAN", "program": "dft", "known_error": "In our tests on 21 metals, its reflectance near 633 nm missed the measured one by 4 percentage points in the median, but by 19 to 28 in copper, TiN and AuAl₂, and in an earlier test by 38 in VN."}, "notes": ["The spectrum is that of independent particles, without local fields or spin–orbit coupling. The free electrons' damping isn't calculated, but taken as 0.1 eV. The transitions between bands are smeared by 0.1 eV, and their lifetimes, which would smooth peaks and dips, are left out.", "A reflectance is a flat surface's at normal incidence, and the colour is that of its mirror reflection in daylight. They and ε are means over polarisations. The film is free-standing and has that mean ε, and the sunlight is AM1.5G. The sphere is far smaller than the wavelength, and a value for a range is a mean over photon energy.", "The lowest plasmon is taken as the first energy at which ε₁ rises through zero with an ε₂ under 2, or under 5 if that zero is sharp. The strongest peak of energy loss can lie far higher. Over 8 eV ε₁ often grazes zero, so the plasmon can be many eV wide, and another zero could have counted. Its energy hasn't been tested against measurement."], "structure": {"cell": {"a": 11.714, "b": 4.371, "c": 8.828, "beta": 101.79}, "sites": [["Sr", "2a", 0, 0, 0], ["Sr", "4i", 0.332, 0, 0.3385], ["Zn", "4i", 0.0512, 0, 0.3847], ["Zn", "4i", 0.2767, 0, 0.9386], ["Ge", "4i", 0.3903, 0, 0.7255]], "relaxed_in": "r²SCAN", "starting_structure": "a calculated one from the Alexandria database"}, "values": {"unscreened_plasma_energy_of_free_electrons_eV": 3.34, "least_unscreened_plasma_energy_over_polarisations_eV": 2.67, "polarisation_of_plasmon_and_onset": "in the direction in which the crystal conducts best", "lowest_plasmon_eV": 11.66, "interband_onset_eV": null, "reflectance_percent": {"450 nm": 41, "550 nm": 46, "633 nm": 54, "650 nm": 56}, "permittivity_at_633_nm": {"ε1": -4.0, "ε2": 14}, "interband_ε2": {"0.5 eV": 15, "0.75 eV": 9.5, "1 eV": 13, "1.25 eV": 23, "1.5 eV": 25, "2 eV": 13, "3 eV": 7.8, "5 eV": 4.7}, "plasmonic_quality_−ε1/ε2_at_633_nm": 0.29, "colour_CIELAB": {"L*": 74, "a*": 3, "b*": 7, "C*": 8}, "sunlight_absorbed_by_an_opaque_piece_percent": 50, "daylight_through_a_10_nm_film_percent": 36, "width_of_hyperbolic_range_eV": 0.0, "absorption_of_a_small_sphere_in_water_um2_per_um3": {"400 to 700 nm": 24, "700 to 1350 nm": 5.6}, "mean_interband_ε2_from_800_to_2500_nm": 17}, "ground_state": {"method": "r²SCAN", "program": "dft", "energy_above_hull_meV_per_atom": 29, "magnetic_order": "none"}, "notes_on_the_results": {"notes": ["The free electrons' plasma energy is 3.34 eV (3.9 at 22° from a, 3.4 along b and 2.7 at 34° from c). The plasmon is given for light polarised in the direction in which the crystal conducts best. That polarisation's ε₁ first rises through zero at 0.86 eV, but with an ε₂ of 12 that is too damped to count as a plasmon. The lowest zero that is sharp, or has little loss, is the plasmon at 11.66 eV.", "Up to 8 eV, the mean ε₂ of the transitions between bands has local peaks of 25 at 1.4 eV and 9.7 at 3.6 eV. For light polarised in the direction in which the crystal conducts best, the ε₂ of the transitions between bands is already over 1 at 0.3 eV, the lowest energy that is looked at, so no onset is given. A clear window, in which it stays under 1 just above the plasmon, is looked for only where the plasmon lies under 5 eV.", "At 633 nm, depending on the polarisation, the reflectance runs from 48 to 58%, a contrast of 9 points by the unrounded values.", "Between 0.5 and 5 eV, a small sphere of it in water absorbs with its most prominent peak at 2.84 eV, where its cross-section for each volume is 32 μm² per μm³ and ε is 0.51 + 4.5i for the polarisation that absorbs most. By 5 eV that cross-section has risen further, to 100. The sphere's plasmon needs ε₁ near −3.5 and a small ε₂.", "From 2.27 eV to 6.08 eV, ε₁ is negative for one polarisation and positive for another, and that is the widest of several such stretches. But to count as hyperbolic it has to be larger in size than ε₂ in both, and no such range is 0.05 eV wide. Within that stretch it comes nearest at 3.97 eV, where ε is −5.2 + 10i at 30° from c and 3.3 + 6.6i at 41° from a."]}, "run_times": {"this_property": ["r²SCAN single point with independent-particle optics (9 atoms, 300 k-points, 131 bands, k·p interpolation between the k-points): 2.3 min on 4 vCPUs (AMD EPYC)."]}}